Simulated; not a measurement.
{"material": "amorphous Ge₃₈As₃₂S₃₀", "nominal_atomic_percent": {"As": 32.0, "Ge": 38.0, "S": 30.0}, "how_its_cells_were_made": "A learned potential (a NEP) cooled 6 melts of about 100 atoms (starting temperature 1200 K) at 0.7 K/ps, under 0.3 GPa, and another, PET-MAD, annealed them. VASP, in r²SCAN+rVV10 without spin, then relaxed each glass's atoms and volume at 0 K. The melts were cooled under a load, which was chosen to bring six trial glasses near their measured densities. So fast a quench leaves more disorder than a real glass has, and the composition may really crystallise or unmix.", "cell": "Number 6 of 6. One cell's values scatter about the glass's.", "atoms_in_the_cell": {"As": 32, "Ge": 38, "S": 30}, "structure": {"method": "A learned potential's quench, last relaxed in r²SCAN+rVV10 by our DFT code.", "cubic_cell_side_angstrom": 13.338, "positions_angstrom": {"As": [[10.4, 7.88, 1.5], [4.08, 2.25, 6.09], [0.84, 2.67, 12.52], [1.08, 0.47, 6.03], [7.74, 0.07, 7.65], [7.6, 13.11, 10.08], [12.55, 7.69, 7.24], [10.07, 4.36, 2.18], [1.26, 0.61, 8.5], [0.01, 5.04, 3.07], [4.99, 1.86, 8.36], [10.61, 10.84, 8.71], [1.9, 3.96, 4.22], [3.52, 13.19, 5.91], [5.42, 5.17, 12.1], [1.45, 4.45, 6.61], [12.81, 8.46, 1.35], [4.44, 8.59, 11.54], [13.29, 11.82, 8.71], [11.91, 10.6, 4.72], [8.26, 2.0, 12.57], [10.16, 10.38, 1.65], [12.56, 10.77, 2.3], [3.68, 13.05, 8.36], [3.59, 10.8, 10.84], [4.36, 11.33, 3.18], [10.28, 7.17, 3.87], [7.67, 4.97, 1.99], [11.33, 1.32, 8.33], [0.67, 7.46, 3.21], [10.27, 12.75, 7.16], [7.2, 0.93, 1.17]], "Ge": [[1.48, 9.99, 9.65], [7.38, 5.83, 7.26], [1.58, 8.47, 7.65], [9.93, 10.7, 12.48], [6.2, 6.9, 10.57], [3.6, 3.39, 11.46], [5.25, 9.03, 5.81], [7.53, 4.36, 12.96], [6.14, 2.93, 4.94], [9.86, 3.16, 4.34], [12.31, 8.22, 4.85], [8.21, 3.72, 6.08], [2.92, 6.43, 7.04], [12.84, 6.74, 10.52], [6.22, 10.4, 1.71], [2.39, 7.25, 11.69], [10.31, 2.55, 0.51], [2.48, 11.35, 13.02], [8.13, 12.09, 2.72], [3.41, 12.81, 1.42], [9.89, 12.33, 10.55], [4.6, 8.76, 0.67], [8.92, 2.25, 7.94], [6.53, 11.51, 5.99], [6.75, 10.77, 10.02], [4.88, 6.21, 1.23], [6.52, 2.86, 2.53], [11.29, 0.36, 4.66], [11.9, 3.6, 12.23], [0.84, 4.68, 0.75], [3.7, 5.61, 3.59], [9.44, 4.84, 10.02], [8.75, 8.29, 10.57], [0.21, 0.7, 0.55], [8.39, 8.6, 4.27], [5.07, 6.54, 8.38], [0.39, 11.46, 6.27], [4.87, 1.18, 0.47]], "S": [[2.46, 6.27, 0.43], [11.84, 2.57, 5.2], [10.89, 8.94, 11.49], [8.49, 9.85, 8.64], [11.37, 0.7, 1.29], [0.67, 8.73, 11.49], [0.41, 12.19, 12.57], [3.43, 7.45, 5.02], [9.43, 6.39, 8.43], [6.02, 12.78, 4.0], [4.43, 3.09, 1.6], [8.56, 10.78, 4.89], [7.8, 3.41, 9.62], [1.58, 0.46, 2.33], [12.77, 5.44, 7.02], [3.64, 3.5, 9.16], [11.24, 0.76, 10.56], [4.71, 1.33, 11.62], [2.14, 10.07, 6.12], [12.47, 5.74, 12.93], [9.03, 1.03, 4.29], [5.53, 5.1, 4.86], [2.52, 9.59, 1.15], [1.67, 5.77, 10.21], [4.93, 8.82, 8.06], [7.73, 10.05, 12.17], [9.17, 5.69, 12.07], [6.8, 8.37, 2.73], [7.35, 7.86, 6.13], [11.55, 4.03, 10.04]]}}, "density": {"method": "The volume that VASP's r²SCAN+rVV10 gave after the learned potential's quench.", "known_error": "It was about 4% under the measured density in 32 chalcogenide glasses and films.", "g_per_cm3": 4.28}, "thermal_conductivity": {"method": "Calculated by the harmonic theory of Allen and Feldman, in r²SCAN+rVV10 without spin, by our plane-wave PAW DFT code. That relaxed the cell's atoms again at its volume, to 0.003 eV/Å, and found its force constants by perturbation theory, at 300 eV and Γ. They were interpolated to 4×4×4 wavevectors. The long-ranged forces of the Born charges are left out in this cell, where the filled and empty levels at that k-point, which may be a defect's, lie within 0.5 eV, and the levels there are smeared by 0.05 eV. A mode's diffusivity sums its couplings to the others by the heat flux, and we gave that sum's delta function a Gaussian's standard deviation of 0.55 meV, which is four spacings of the lower half of the modes. The modes have Bose–Einstein statistics, and the structure is frozen at every temperature. Anharmonicity, the long free paths of sound waves, any electrons' heat and a film's interfaces are left out.", "known_error": "It usually reads low, and it failed its check on changes. For about 35 chalcogenide glasses and films at room temperature, it gave a median of about 0.75 of the measured value, and 0.6 to 1.15 for eight in ten. Most bulk selenides read about 0.7, as did Ge₂Sb₂Te₅, the best-measured film, while one laboratory's films and two Te-rich glasses mostly read high. It followed the changes among bulk Ge–Ga–Se glasses, but among like tellurides it did worse than assuming none. Other temperatures are unchecked, and many such glasses soften or crystallise below 600 K.", "at_300_k_w_per_m_k": 0.227, "along_x_y_and_z_at_300_k_w_per_m_k": [0.222, 0.23, 0.23], "by_temperature_w_per_m_k": {"100 K": 0.195, "150 K": 0.213, "200 K": 0.221, "250 K": 0.225, "300 K": 0.227, "400 K": 0.23, "500 K": 0.231, "600 K": 0.232}}, "run_times": ["r²SCAN+rVV10 relaxation, perturbation theory and Allen–Feldman sums in our DFT code (100 atoms): 624 s on 16 vCPUs (AMD EPYC)."]}